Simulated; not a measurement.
{"formula": "CuTa2O6", "space_group": "Pmmm", "property": "phonon spectrum", "method": {"name": "harmonic phonons by finite displacements in r²SCAN", "program": "The DFT code for the forces and phonopy 4.13 for the interpolation, with our own scripts for the force constants and sums", "known_error": "In our tests of r²SCAN on magnetic insulators, mostly with a U, the highest optical frequency at Γ, without any longitudinal shift, was typically 1% from the measured one and at worst 35% (17 crystals), and the entropy, which lacks the spins' part, up to 22% too low (4)."}, "notes": ["The force constants are from frozen waves at 8 distinct wavevectors, on a superlattice that is at least 14 Å across.", "The LO–TO splitting is from Born charges and ε∞ found by perturbation theory with PBEsol+U, on the crystal as relaxed in PBEsol+U, with a U of 7 eV on Cu, so the longitudinal modes and the highest frequency are less sure than the rest.", "The sums over the modes are given whether or not the crystal survives to each temperature, and leave out anharmonicity, thermal expansion and the spins' part.", "The forces are those of its calculated ferrimagnetic order at 0 K.", "An instability between the calculated wavevectors could be missed, as could a weak one to a uniform strain.", "The Debye temperature is that of a Debye spectrum with the same mean frequency, and can lie far from the usual one, which rests on the sound waves.", "The dispersion's lines are in the reciprocal axes of the conventional cell, and run from Γ up to the wave that doubles the primitive cell. A point with * is interpolated, which is least sure for the lowest branches, and can make a real mode imaginary. At ζ = 0 the longitudinal modes have their shift for that direction. Only the lowest and the highest modes are listed, and … stands for the rest.", "Wavevectors q are in the reciprocal axes of the conventional cell.", "The values leave out spin–orbit coupling.", "The remaining notes are on the crystal's structure and ground state.", "r²SCAN can choose the wrong magnetic order, or give one to a crystal that really has none."], "caution": "The crystal's structure or ground state is in some doubt; see the notes after the results.", "values": {"has_imaginary_modes": false, "highest_frequency_cm-1": 937, "optical_frequencies_at_gamma_cm-1": [24, 27, 36, 49, 55, 61, 69, 70, 72, 104, 105, 105, 134, 137, 138, 141, 145, 151, 154, 156, 161, 170, 179, 186, 193, 193, 199, 201, 204, 213, 214, 216, 217, 225, 232, 245, 247, 248, 258, 266, 268, 271, 280, 283, 285, 289, 291, 292, 316, 320, 323, 328, 331, 332, 335, 350, 353, 361, 394, 395, 396, 397, 398, 402, 406, 408, 424, 430, 432, 437, 438, 450, 450, 472, 472, 475, 477, 487, 495, 510, 515, 519, 519, 520, 528, 531, 537, 543, 544, 545, 549, 568, 576, 614, 624, 629, 639, 646, 788, 862, 864, 875, 875, 911, 923], "frequencies_at_zone_boundary_cm-1": {"q = (0, 0, 1/2)": [31, 34, 38, 39, 51, 54, 68, 71, 104, 106, 116, 118, 119, 123, 135, 136, 141, 141, 145, 155, 157, 158, 159, 164, 167, 179, 183, 196, 200, 203, 204, 205, 208, 219, 233, 235, 238, 239, 242, 245, 248, 252, 254, 254, 265, 272, 272, 287, 300, 301, 302, 314, 317, 324, 332, 342, 356, 357, 359, 367, 372, 377, 384, 385, 391, 397, 406, 411, 414, 416, 422, 427, 432, 455, 460, 462, 472, 478, 488, 491, 494, 515, 518, 518, 522, 526, 526, 530, 540, 551, 567, 569, 572, 576, 583, 589, 590, 596, 641, 643, 759, 779, 865, 866, 871, 873, 914, 921], "q = (0, 1/2, 0)": [39, 41, 42, 43, 50, 54, 67, 68, 100, 106, 124, 132, 135, 136, 138, 141, 143, 145, 148, 149, 151, 152, 152, 152, 155, 164, 170, 192, 199, 214, 215, 215, 220, 221, 223, 234, 234, 235, 238, 239, 248, 257, 262, 264, 274, 276, 278, 292, 305, 306, 309, 316, 323, 325, 329, 343, 345, 347, 353, 361, 373, 376, 380, 382, 391, 394, 400, 410, 417, 419, 419, 432, 438, 456, 460, 466, 470, 471, 492, 497, 502, 513, 520, 521, 522, 533, 536, 541, 543, 544, 545, 564, 566, 572, 574, 603, 615, 627, 635, 639, 735, 800, 866, 867, 884, 907, 915, 918], "q = (1/2, 0, 0)": [42, 45, 47, 48, 49, 50, 57, 60, 104, 110, 111, 132, 132, 133, 138, 142, 144, 148, 152, 152, 153, 154, 155, 157, 166, 172, 176, 178, 187, 207, 212, 220, 224, 224, 224, 234, 234, 241, 241, 251, 256, 263, 266, 266, 267, 270, 271, 279, 290, 302, 311, 313, 316, 317, 332, 335, 342, 360, 363, 370, 374, 379, 382, 389, 390, 397, 399, 404, 406, 421, 430, 434, 442, 447, 466, 470, 476, 480, 485, 500, 500, 510, 512, 514, 518, 522, 530, 532, 533, 555, 557, 567, 571, 579, 582, 608, 620, 623, 626, 626, 745, 798, 865, 867, 881, 901, 911, 918], "q = (0, 1/2, 1/2)": [47, 54, 54, 58, 102, 103, 106, 109, 118, 119, 119, 140, 140, 141, 144, 144, 149, 149, 149, 151, 151, 152, 163, 165, 174, 176, 187, 194, 200, 208, 210, 211, 213, 220, 223, 225, 230, 235, 239, 241, 250, 253, 258, 259, 268, 270, 282, 282, 296, 299, 308, 321, 322, 323, 326, 338, 348, 351, 363, 370, 376, 386, 386, 388, 395, 398, 407, 408, 414, 416, 423, 433, 436, 462, 464, 465, 473, 481, 490, 493, 502, 512, 516, 524, 533, 543, 548, 552, 558, 562, 563, 575, 576, 582, 588, 589, 590, 595, 633, 637, 770, 776, 871, 878, 879, 882, 908, 914], "q = (1/2, 0, 1/2)": [47, 52, 54, 55, 100, 102, 108, 115, 118, 118, 122, 125, 133, 140, 142, 143, 146, 149, 151, 154, 154, 163, 163, 164, 166, 172, 177, 198, 204, 211, 211, 218, 225, 226, 228, 231, 234, 239, 241, 245, 246, 249, 251, 258, 263, 271, 276, 285, 292, 296, 299, 307, 312, 330, 338, 340, 351, 359, 365, 365, 366, 378, 397, 399, 402, 404, 405, 408, 411, 414, 423, 432, 436, 445, 452, 460, 480, 492, 499, 501, 504, 505, 515, 524, 526, 549, 550, 553, 560, 562, 564, 568, 577, 583, 584, 588, 605, 606, 621, 623, 767, 783, 870, 871, 875, 881, 911, 919], "q = (1/2, 1/2, 0)": [50, 53, 53, 57, 102, 109, 109, 113, 115, 119, 126, 134, 135, 141, 142, 143, 146, 149, 149, 152, 153, 156, 160, 161, 171, 172, 183, 190, 193, 195, 206, 212, 218, 219, 224, 231, 234, 236, 246, 246, 250, 250, 258, 274, 275, 276, 288, 299, 300, 304, 310, 313, 318, 322, 322, 338, 346, 359, 360, 362, 378, 384, 385, 394, 396, 401, 409, 411, 412, 414, 419, 429, 436, 445, 469, 471, 474, 492, 496, 504, 506, 509, 509, 525, 531, 538, 540, 550, 553, 558, 568, 571, 580, 581, 596, 606, 612, 616, 616, 621, 769, 815, 866, 868, 870, 873, 913, 937], "q = (1/2, 1/2, 1/2)": [106, 107, 113, 113, 114, 116, 116, 116, 116, 119, 124, 131, 138, 141, 142, 144, 145, 147, 148, 149, 150, 156, 164, 174, 175, 177, 181, 185, 204, 209, 210, 213, 217, 221, 223, 226, 227, 228, 230, 240, 240, 248, 258, 262, 268, 269, 270, 286, 295, 298, 304, 317, 320, 330, 351, 353, 358, 361, 361, 366, 374, 386, 391, 392, 392, 398, 400, 402, 407, 412, 439, 454, 456, 458, 467, 471, 471, 478, 487, 493, 521, 522, 532, 541, 542, 548, 553, 557, 571, 572, 573, 579, 580, 582, 583, 587, 593, 606, 614, 620, 793, 793, 862, 865, 869, 875, 918, 925]}, "dispersion_cm-1": {"(ζ, 0, 0)": {"ζ = 0": [0, 0, 0, 24, 27, 36, 49, 55, 61, 69, 70, 72, 104, 105, 128, 134, 137, "…", 875, 875, 898, 911, 923], "ζ = 1/4*": [28, 32, 44, 44, 50, 50, 56, 60, 79, 86, 92, 102, 109, 114, 133, "…", 872, 877, 900, 912, 921], "ζ = 1/2": [42, 45, 47, 48, 49, 50, 57, 60, 104, 110, 111, 132, 133, 133, 138, "…", 867, 881, 901, 911, 918]}, "(0, ζ, 0)": {"ζ = 0": [0, 0, 0, 24, 27, 36, 49, 55, 61, 69, 70, 72, 105, 105, 133, 134, 137, "…", 875, 875, 911, 913, 923], "ζ = 1/4*": [28, 31, 36, 40, 49, 52, 65, 69, 78, 86, 88, 99, 113, 114, 134, "…", 872, 878, 910, 916, 920], "ζ = 1/2": [39, 41, 42, 43, 50, 54, 67, 68, 100, 107, 124, 132, 135, 136, 137, "…", 867, 884, 907, 915, 918]}, "(0, 0, ζ)": {"ζ = 0": [0, 0, 0, 24, 27, 36, 49, 55, 61, 69, 70, 72, 104, 105, 131, 136, 137, "…", 864, 875, 875, 911, 923], "ζ = 1/4*": [27, 28, 29, 32, 48, 54, 67, 71, 75, 84, 88, 99, 107, 108, 132, "…", 864, 874, 875, 912, 922], "ζ = 1/2": [31, 34, 38, 39, 51, 54, 69, 71, 104, 106, 116, 118, 119, 123, 135, "…", 866, 871, 873, 914, 921]}}, "density_of_states": {"bin_width_cm-1": 50, "percent_of_modes": [1, 6, 11, 9, 11, 8, 7, 8, 7, 6, 8, 6, 4, 0, 0, 1, 0, 4, 2]}, "mean_frequency_cm-1": 361, "mean_frequency_by_element_cm-1": {"Cu": 209, "Ta": 170, "O": 450}, "debye_temperature_of_the_mean_frequency_K": 692, "widest_gap_cm-1": 78, "branch_groups": [{"branches": 100, "range_cm-1": [0, 646], "kinetic_energy_percent": {"O": 64, "Ta": 24, "Cu": 12}}, {"branches": 2, "range_cm-1": [724, 815], "kinetic_energy_percent": {"O": 97}}, {"branches": 6, "range_cm-1": [862, 937], "kinetic_energy_percent": {"O": 98}}], "zero_point_energy_meV_per_atom": 67.1, "vibrational_free_energy_meV_per_atom": {"50 K": 67, "100 K": 65, "200 K": 56, "298 K": 40, "600 K": -47, "1000 K": -218}, "vibrational_entropy_J_per_K_mol_atoms": {"50 K": 1.4, "100 K": 4.9, "200 K": 12.8, "298 K": 19.7, "600 K": 34.6, "1000 K": 46.7}, "isochoric_heat_capacity_J_per_K_mol_atoms": {"50 K": 2.9, "100 K": 7.8, "200 K": 15.1, "298 K": 19.0, "600 K": 23.1, "1000 K": 24.2}, "isochoric_specific_heat_at_298_K_J_per_g_K": 0.328, "mean_on_site_force_constant_N_per_m": {"Cu": 200, "Ta": 441, "O": 227}, "rms_displacement_along_one_axis_at_298_K_Å": {"Cu": 0.069, "Ta": 0.064, "O": 0.076}, "rms_displacement_along_one_axis_at_0_K_Å": {"Cu": 0.039, "Ta": 0.028, "O": 0.054}, "rms_displacement_by_axis_at_298_K_Å": {"Cu": {"a": 0.068, "b": 0.067, "c": 0.073}, "Ta": {"a": 0.064, "b": 0.063, "c": 0.065}, "O": {"a": 0.074, "b": 0.075, "c": 0.078}}}, "structure": {"cell": {"a": 7.483, "b": 7.516, "c": 7.552}, "sites": [["Cu", "1a", 0, 0, 0], ["Cu", "1b", 0.5, 0, 0], ["Cu", "1c", 0, 0, 0.5], ["Cu", "1f", 0.5, 0.5, 0], ["Ta", "8A", 0.2522, 0.255, 0.2535], ["O", "4u", 0, 0.1876, 0.1817], ["O", "4v", 0.5, 0.2874, 0.3104], ["O", "4w", 0.3118, 0, 0.1828], ["O", "4x", 0.1948, 0.5, 0.2932], ["O", "4y", 0.3131, 0.3164, 0], ["O", "4z", 0.1873, 0.1811, 0.5]], "relaxed_in": "r²SCAN", "starting_structure": "a calculated one from the Open Quantum Materials Database"}, "ground_state": {"method": "r²SCAN", "program": "dft", "energy_above_hull_meV_per_atom": 2, "magnetic_order": "ferrimagnetic", "kind_of_order_is_decided_in_this_method": false}, "notes_on_the_results": {"notes": ["The optical frequencies at Γ are without the shift of the longitudinal modes, which takes none above the highest.", "The zone's boundary is listed only where a wave doubles the cell. The softest mode there has 99% of its kinetic energy on Ta. Ta moves furthest.", "The remaining notes are on the crystal's structure and ground state.", "The magnetic order is undecided, since the lowest states are too close to rank with confidence. Its opposed Cu moments are equal, as in an antiferromagnet, and it counts as ferrimagnetic only because no symmetry relates their sites.", "Without a U, the gap in r²SCAN of a compound with moments on an open d shell can be several times too narrow."]}, "run_times": {"this_property": ["r²SCAN single point, 148 runs (spin-polarised): from 46 s (36 atoms, 64 k-points) to 4.9 min (72 atoms, 32 k-points) on 16 vCPUs, summing to 6.2 h.", "PBEsol+U single point, 2 runs (36 atoms, 3×3×3 k-mesh, spin-polarised): 32 to 55 s each on 4 vCPUs (AMD EPYC).", "PBEsol+U single point (36 atoms, 96 k-points, spin-polarised): 27 s on 16 vCPUs (AMD EPYC).", "PBEsol+U search for the lowest filling of the orbitals (36 atoms, 8 k-points, spin-polarised, light settings): 61 s on 4 vCPUs (AMD EPYC).", "PBEsol+U relaxation (36 atoms, 3×3×3 k-mesh, spin-polarised, 5 steps): 15 s on 16 vCPUs (AMD EPYC).", "PBEsol+U single point with band energies, 2 runs (36 atoms, 96 k-points, spin-polarised): 24 s (bands at 8 k-points) and 39 s (bands at 39 k-points) on 16 vCPUs (AMD EPYC).", "PBEsol+U DFPT permittivity and Born charges with their ground state (36 atoms, 36 k-points, 144-point k-mesh for the field's response in a reduced basis, spin-polarised): 11 min on 16 vCPUs (AMD EPYC).", "phonopy, phonon spectrum and thermal properties from given force constants (36 atoms): 16 s on 4 vCPUs (Intel Xeon).", "phonopy, phonon density of states from given force constants (36 atoms): 3 s on 4 vCPUs (Intel Xeon).", "phonopy, phonon dispersion from given force constants (36 atoms): 2 s on 4 vCPUs (Intel Xeon).", "Together these used 102 vCPU-hours."]}}